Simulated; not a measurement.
{"formula": "Cs2Sb4S7", "space_group": "P2_1/c", "property": "spin–orbit splittings at the band edges", "method": {"name": "r²SCAN with spin–orbit coupling", "program": "dft", "known_error": "In our tests on 11 semiconductors with no atom heavier than tellurium, r²SCAN's split-off energies were typically 5% under the measured ones (in Carrier and Wei, arXiv:cond-mat/0403409), while its gaps are usually too narrow, and its spin splittings have had only one test against measurement (Sakano et al., arXiv:1205.3005)."}, "notes": ["The bands, and so the gap, were made self-consistent with spin–orbit coupling, with no atom moved.", "The crystal has an inversion, which with time reversal keeps every level twofold, so no band's spins are split.", "Coordinates of k are in the reciprocal axes of the conventional cell.", "The remaining notes are on the crystal's structure and ground state.", "The gap in r²SCAN+rVV10 is typically 20 to 30% too narrow, by our tests."], "caution": "The crystal's structure or ground state is in some doubt; see the notes after the results.", "values": {"r²SCAN_gap_without_the_coupling_eV": 1.82, "r²SCAN_gap_with_the_coupling_eV": 1.79, "valence_top_at": "near k = (0.24, 0, 0.02)", "conduction_bottom_at": "near k = (0, 0.08, 0)", "valence_spin_splitting_meV": 0, "valence_spin_splitting_coefficient_α_eV_Å": 0, "conduction_spin_splitting_meV": 0, "conduction_spin_splitting_coefficient_α_eV_Å": 0}, "structure": {"cell": {"a": 11.082, "b": 12.292, "c": 11.681, "beta": 99.72}, "sites": [["Cs", "4e", 0.0242, 0.0715, 0.1676], ["Cs", "4e", 0.4584, 0.5471, 0.8093], ["Sb", "4e", 0.1438, 0.1475, 0.5906], ["Sb", "4e", 0.1967, 0.6427, 0.0493], ["Sb", "4e", 0.2976, 0.1395, 0.9483], ["Sb", "4e", 0.3662, 0.6598, 0.4201], ["S", "4e", 0.0932, 0.2037, 0.8953], ["S", "4e", 0.1999, 0.0286, 0.4382], ["S", "4e", 0.2008, 0.7264, 0.8325], ["S", "4e", 0.241, 0.504, 0.2268], ["S", "4e", 0.2626, 0.538, 0.5415], ["S", "4e", 0.3241, 0.2341, 0.1436], ["S", "4e", 0.4127, 0.705, 0.0843]], "relaxed_in": "r²SCAN+rVV10", "starting_structure": "a calculated one from the Materials Project"}, "ground_state": {"method": "r²SCAN+rVV10", "program": "dft", "energy_above_hull_meV_per_atom": 0, "magnetic_order": "none"}, "notes_on_the_results": {"notes": ["Without the coupling, neither edge is a threefold level that lies clear of the other bands, so no split-off energy is given.", "The remaining notes are on the crystal's structure and ground state.", "Learned potentials relaxed some other structures of this formula and put them higher, and DFT didn't calculate them, so one may still be lower."]}, "run_times": {"this_property": ["r²SCAN single point, 2 runs (52 atoms): 16 s (8 k-points) and 19 s (36 k-points) on 16 vCPUs.", "r²SCAN single point with band energies, 3 runs (52 atoms, 8 k-points): from 11 s (bands at 8 k-points) to 1.8 min (bands at 46 k-points) on 16 vCPUs, summing to 3.0 min.", "r²SCAN+SOC single point with band energies (52 atoms, 8 k-points, with a search for the band edges over many further k-points): 2.4 min on 16 vCPUs (Intel Xeon).", "Together these used 95 vCPU-minutes."]}}